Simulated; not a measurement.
{"formula": "Sr3RhO6", "space_group": "C2/m", "property": "magnetic ordering temperature, exchange couplings and magnons", "method": {"name": "r²SCAN fit to collinear orders' energies, with a classical Monte Carlo", "program": "The DFT code and UppASD 6.0.2", "known_error": "On insulators in our tests, it came within a quarter of the measured ordering temperature for 8 of 17, and was mostly too high."}, "notes": ["The couplings are from the energies of collinear orders, with the relaxed crystal held. 18 runs were made, in cells of up to 40 atoms. The k-meshes have 32 to 75 points.", "The Curie–Weiss temperature is much rougher than an ordering temperature, and can have the wrong sign where couplings compete.", "A coupling's neighbours are the number of such pairs that an atom of its first site has, on average.", "With the same couplings, quantum spins S would have mean-field and Curie–Weiss temperatures (S + 1)/S times as large as these classical ones.", "The remaining notes are on the crystal's structure and ground state.", "r²SCAN can choose the wrong magnetic order, or give one to a crystal that really has none."], "caution": "The crystal's structure or ground state is in some doubt; see the notes after the results.", "structure": {"cell": {"a": 9.997, "b": 5.842, "c": 5.994, "beta": 123.18}, "sites": [["Sr", "2a", 0, 0, 0], ["Sr", "4i", 0.2421, 0, 0.7216], ["Rh", "2d", 0, 0.5, 0.5], ["O", "4i", 0.2867, 0, 0.1835], ["O", "8j", 0.0617, 0.2689, 0.344]], "relaxed_in": "r²SCAN", "starting_structure": "a calculated one from the Alexandria database"}, "values": {"neel_temperature_K": null, "mean_field_temperature_K": 54, "curie_weiss_temperature_K": -122, "model_keeps_the_order": true, "magnon_bandwidth_meV": null, "mean_spins_with_what_they_induce_μB": {"Rh": 3.0}, "chief_couplings": [{"pair": "Rh–Rh", "distance_Å": 5.79, "neighbours": 4, "spins": "half opposed", "J_meV": -2.75}, {"pair": "Rh–Rh", "distance_Å": 5.84, "neighbours": 2, "spins": "opposed", "J_meV": -5.96}, {"pair": "Rh–Rh", "distance_Å": 5.99, "neighbours": 2, "spins": "opposed", "J_meV": -0.93}, {"pair": "Rh–Rh", "distance_Å": 6.05, "neighbours": 4, "spins": "half opposed", "J_meV": -1.67}]}, "ground_state": {"method": "r²SCAN", "program": "dft", "energy_above_hull_meV_per_atom": 36, "magnetic_order": "antiferromagnetic"}, "notes_on_the_results": {"notes": ["They are fitted to E = −Σ J e·e over pairs of unit vectors, so a positive J favours parallel spins. There are 6 couplings, out to 8.4 Å, which take in those of longer bonds. Of the couplings, 2 are too small to tell from none, and taken as none. The fit misses the energies by 0.22 meV per spin, where those energies span 23 meV per spin.", "All of one atom's couplings add up to: Rh +13.8 meV. In such a sum each counts as positive where it favours this order. In the model, parallel spins lie 23 meV per spin above this order, with the structure held.", "Cooled in UppASD, the model ends in a spiral or canted state, 0.06 meV per spin below this order. That gain is only 0.8% of the cooled state's energy. In that state the Rh–Rh pairs at 5.79 Å that are parallel in this order have a mean cosine of +0.71, and the Rh–Rh pairs at 5.79 Å that are opposed in this order have a mean cosine of −0.80. That is so near to this order that it counts as the same.", "In a classical Monte Carlo (UppASD) it orders at 16 K, against 54 K in mean field. In one direction the order has next to no stiffness, so the Monte Carlo's figure depends much on the shape of the sample that was simulated, and isn't given as a value.", "Since this order isn't stable in the model, it has no magnons.", "The remaining notes are on the crystal's structure and ground state.", "Without a U, the gap in r²SCAN of a compound with moments on an open d shell can be several times too narrow.", "The ground state leaves out spin–orbit coupling, which is strong on Rh, and can change or remove the moments, and with them the order and any gap."]}, "run_times": {"this_property": ["r²SCAN single point, 18 runs (spin-polarised): from 8 s (20 atoms, 64 k-points) to 24 s (40 atoms, 36 k-points) on 16 vCPUs (AMD EPYC), summing to 4.3 min.", "UppASD, classical Heisenberg Monte Carlo temperature scan with the model's ground state (2 spins and 12 couplings per cell, supercells of some thousands of spins): 30 s on 16 vCPUs (AMD EPYC).", "Together these used 77 vCPU-minutes."]}}